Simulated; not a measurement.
{"formula": "Ge7Si25", "space_group": "P1", "property": "electric field gradients and quadrupole couplings", "method": {"name": "r²SCAN", "program": "dft", "known_error": "In our tests on 74 crystals, 83 quadrupole couplings of various elements lay typically 10% from the measured ones, and within 25% four times in five, though small ones can be far off."}, "notes": ["The gradients are for atoms at rest. Vzz is the tensor's principal value of largest size. A coupling is the size of eQVzz/h, for the isotope's tabulated quadrupole moment Q (Stone, IAEA, INDC(NDS)-0833, 2021). A site's number counts its element's sites in the structure's order."], "caution": "Some of these results are doubtful; see the notes after them.", "structure": {"cell": {"a": 7.762, "b": 8.678, "c": 11.641, "alpha": 72.64, "beta": 89.99, "gamma": 63.43}, "sites": [["Ge", "1a", 0, 0, 0], ["Ge", "1a", 0.0593, 0.3836, 0.7464], ["Ge", "1a", 0.2248, 0.0622, 0.8714], ["Ge", "1a", 0.2858, 0.4427, 0.6184], ["Ge", "1a", 0.4082, 0.192, 0.1218], ["Ge", "1a", 0.4717, 0.5658, 0.8714], ["Ge", "1a", 0.6603, 0.6899, 0.1243], ["Si", "1a", 0.0321, 0.9415, 0.6216], ["Si", "1a", 0.0967, 0.3131, 0.3735], ["Si", "1a", 0.125, 0.759, 0.4949], ["Si", "1a", 0.1604, 0.6853, 0.1262], ["Si", "1a", 0.1873, 0.1282, 0.248], ["Si", "1a", 0.2481, 0.5073, 0.9973], ["Si", "1a", 0.3151, 0.8792, 0.7421], ["Si", "1a", 0.3443, 0.8178, 0.3715], ["Si", "1a", 0.3796, 0.2497, 0.4948], ["Si", "1a", 0.4379, 0.627, 0.2498], ["Si", "1a", 0.5059, 0.0036, 0.9955], ["Si", "1a", 0.5351, 0.9399, 0.6202], ["Si", "1a", 0.5686, 0.3757, 0.7459], ["Si", "1a", 0.5973, 0.315, 0.3726], ["Si", "1a", 0.6262, 0.7543, 0.4951], ["Si", "1a", 0.6923, 0.1286, 0.2484], ["Si", "1a", 0.7194, 0.066, 0.8695], ["Si", "1a", 0.7557, 0.5013, 0.9983], ["Si", "1a", 0.7794, 0.4431, 0.6192], ["Si", "1a", 0.8137, 0.8787, 0.7462], ["Si", "1a", 0.8465, 0.8165, 0.3722], ["Si", "1a", 0.877, 0.2529, 0.4975], ["Si", "1a", 0.9078, 0.1923, 0.1239], ["Si", "1a", 0.9444, 0.6247, 0.2514], ["Si", "1a", 0.9684, 0.5701, 0.8739]], "relaxed_in": "r²SCAN", "starting_structure": "a calculated one from the Open Quantum Materials Database"}, "values": {"sites": {"Ge1": {"Vzz_1e21_V_per_m2": 1.92, "asymmetry": 0.11, "Vzz_axis": "towards a neighbouring Ge", "isotope": "73Ge", "quadrupole_coupling_size_MHz": 9.12, "highest_NQR_line_MHz": 1.52}, "Ge2": {"Vzz_1e21_V_per_m2": 1.87, "asymmetry": 0.97, "isotope": "73Ge", "quadrupole_coupling_size_MHz": 8.84, "highest_NQR_line_MHz": 1.35}, "Ge3": {"Vzz_1e21_V_per_m2": -2.28, "asymmetry": 0.97, "isotope": "73Ge", "quadrupole_coupling_size_MHz": 10.8, "highest_NQR_line_MHz": 1.66}, "Ge4": {"Vzz_1e21_V_per_m2": 1.81, "asymmetry": 0.27, "Vzz_axis": "towards a neighbouring Ge", "isotope": "73Ge", "quadrupole_coupling_size_MHz": 8.59, "highest_NQR_line_MHz": 1.42}, "Ge5": {"Vzz_1e21_V_per_m2": -0.4, "asymmetry": 0.7, "Vzz_axis": "at 23° to its shortest bond (to Si)", "isotope": "73Ge", "quadrupole_coupling_size_MHz": 1.9, "highest_NQR_line_MHz": 0.304}, "Ge6": {"Vzz_1e21_V_per_m2": 0.24, "asymmetry": 0.52, "Vzz_axis": "at 24° to its shortest bond (to Si)", "isotope": "73Ge", "quadrupole_coupling_size_MHz": 1.12, "highest_NQR_line_MHz": 0.183}, "Ge7": {"Vzz_1e21_V_per_m2": 0.38, "asymmetry": 0.68, "Vzz_axis": "at 76° to its shortest bond (to Si)", "isotope": "73Ge", "quadrupole_coupling_size_MHz": 1.78, "highest_NQR_line_MHz": 0.286}, "Si1": {"Vzz_1e21_V_per_m2": 0.145, "asymmetry": 0.54}, "Si2": {"Vzz_1e21_V_per_m2": 0.09, "asymmetry": 0.06}, "Si3": {"Vzz_1e21_V_per_m2": 0.76, "asymmetry": 0.09}, "Si4": {"Vzz_1e21_V_per_m2": 0.81, "asymmetry": 0.12}, "Si5": {"Vzz_1e21_V_per_m2": 0.81, "asymmetry": 0.24}, "Si6": {"Vzz_1e21_V_per_m2": 0.83, "asymmetry": 0.96}, "Si7": {"Vzz_1e21_V_per_m2": 0.72, "asymmetry": 1.0}, "Si8": {"Vzz_1e21_V_per_m2": 0.19, "asymmetry": 0.54}, "Si9": {"Vzz_1e21_V_per_m2": 0.8, "asymmetry": 0.08}, "Si10": {"Vzz_1e21_V_per_m2": 0.81, "asymmetry": 0.15}, "Si11": {"Vzz_1e21_V_per_m2": -0.85, "asymmetry": 0.33}, "Si12": {"Vzz_1e21_V_per_m2": 0.138, "asymmetry": 0.88}, "Si13": {"Vzz_1e21_V_per_m2": -0.81, "asymmetry": 0.9}, "Si14": {"Vzz_1e21_V_per_m2": 0.096, "asymmetry": 0.93}, "Si15": {"Vzz_1e21_V_per_m2": -0.092, "asymmetry": 0.69}, "Si16": {"Vzz_1e21_V_per_m2": 0.8, "asymmetry": 0.33}, "Si17": {"Vzz_1e21_V_per_m2": 0.86, "asymmetry": 0.2}, "Si18": {"Vzz_1e21_V_per_m2": -0.84, "asymmetry": 0.83}, "Si19": {"Vzz_1e21_V_per_m2": 0.7, "asymmetry": 0.33}, "Si20": {"Vzz_1e21_V_per_m2": 0.23, "asymmetry": 0.58}, "Si21": {"Vzz_1e21_V_per_m2": 0.169, "asymmetry": 0.72}, "Si22": {"Vzz_1e21_V_per_m2": -0.113, "asymmetry": 0.23}, "Si23": {"Vzz_1e21_V_per_m2": 0.81, "asymmetry": 0.01}, "Si24": {"Vzz_1e21_V_per_m2": 0.81, "asymmetry": 0.18}, "Si25": {"Vzz_1e21_V_per_m2": 0.79, "asymmetry": 0.1}}}, "ground_state": {"method": "r²SCAN", "program": "dft", "energy_above_hull_meV_per_atom": 6, "magnetic_order": "none"}, "notes_on_the_results": {"notes": ["By Löwdin's projections, Ge1's p orbital along the axis of Vzz holds 0.92 electrons, and the two across it 0.94 each on average; Ge2's p orbital along the axis of Vzz holds 0.91 electrons, and the two across it 0.93 each on average; Ge3's p orbital along the axis of Vzz holds 0.94 electrons, and the two across it 0.91 each on average. These counts move charge from anions to cations, so they compare only between sites with like neighbours, and to about 0.03 electron. In our tests an imbalance of under 0.2 electron followed the gradient poorly.", "Where the asymmetry is near 1, Vzz's sign and axis say little.", "The remaining notes are on the crystal's structure and ground state.", "At its size, the gap in r²SCAN is typically 20 to 40% too narrow, by our tests, and can be under half the real one."]}, "run_times": {"this_property": ["r²SCAN single point with electric field gradients (32 atoms, 75 k-points): 27 s on 16 vCPUs (AMD EPYC).", "r²SCAN single point (32 atoms, 75 k-points): 42 s on 16 vCPUs (AMD EPYC).", "Together these used 18 vCPU-minutes."]}}